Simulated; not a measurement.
{"formula": "MgCdZn2O4", "space_group": "I-42m", "property": "refractive index and optical absorption", "method": {"name": "r²SCAN by independent particles, moved to HSE06's gap, without excitons, local fields, phonons or spin–orbit coupling", "program": "dft", "known_error": "In our tests on 54 crystals with direct gaps over 1.2 eV, it missed the refractive index measured below the gap by 3% on average, while Abbe numbers were about a quarter too high, and absorption near the edge was often only half the measured."}, "notes": ["The onsets share the error of HSE06's gap. In our tests on 31 oxides and halides of Zn, Cd, Ga, In, Ge, Sn or Sb, HSE06's gap was nearly always narrower than the measured one, by 0.55 eV on average.", "The remaining notes are on the crystal's structure and ground state.", "The gap of an oxide of Zn, Cd, In or tetravalent Sn in r²SCAN is often half the real one."], "structure": {"cell": {"a": 4.715, "c": 9.195}, "sites": [["Mg", "2a", 0, 0, 0], ["Cd", "2b", 0, 0, 0.5], ["Zn", "4d", 0, 0.5, 0.25], ["O", "8i", 0.2293, 0.2293, 0.1334]], "relaxed_in": "r²SCAN", "starting_structure": "a calculated one from the Alexandria database"}, "values": {"refractive_index_at_long_wavelengths": 1.93, "electronic_permittivity": 3.72, "refractive_index_at_589_nm": 2.04, "birefringence_at_long_wavelengths": 0.011, "birefringence_at_589_nm": 0.003, "abbe_number": null, "onset_of_direct_absorption_at_1_per_μm_eV": 2.52, "onset_above_band_gap_eV": 0.04, "onset_of_direct_absorption_at_10_per_μm_eV": 3.18, "direct_absorption_at_589_nm_per_μm": 0, "efficiency_of_an_ideal_solar_cell_0.5_μm_thick_by_direct_absorption_percent": 12.0}, "ground_state": {"method": "r²SCAN", "program": "dft", "energy_above_hull_meV_per_atom": 72, "magnetic_order": "none"}, "notes_on_the_results": {"notes": ["Every transition is moved up by 1.15 eV, which makes the least direct gap 2.48 eV, as in HSE06. That is also its band gap.", "The transition across r²SCAN's least direct gap, at Γ, is allowed: its Kane energy 2|p|²/m is 1.50 eV, as a mean over polarisations (0.00 across c and 4.5 along c). Another strong transition lies only 0.12 eV higher, and isn't counted.", "Some polarisation reaches 1 per μm at 2.48 eV, and at 2.59 eV all of them do, a spread of 0.12 eV. By axis, it is first reached at 2.59 eV across c and 2.48 eV along c.", "Up to 9 eV, the mean ε₂, smoothed, has a peak of 1.6 at 6.5 eV.", "The mean index rises by 0.2007 from 656 to 486 nm, for an Abbe number of 5.2, which doesn't count, since the crystal absorbs at or near those wavelengths.", "Sunlight (AM1.5G) offers 6.5 mA/cm² above the band gap of 2.48 eV, of which a film 500 nm thick on a mirror, with no reflection at its front, absorbs 6.0. With only the radiative loss of a perfect absorber with that gap, a film's efficiency would be 12.0%."]}, "run_times": {"this_property": ["HSE06 single point with band energies (8 atoms, 147 k-points, bands at 2 k-points): 20 s on 16 vCPUs (AMD EPYC).", "r²SCAN single point with independent-particle optics, 2 runs (8 atoms, 147 k-points): 9 s (1 k-point for the optics, 11 empty bands) and 54 s (24 empty bands) on 4 vCPUs (Intel Xeon).", "Together these used 9.5 vCPU-minutes."]}}